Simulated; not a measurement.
{"formula": "AgAlSnS4", "space_group": "Imma", "property": "band gap under pressure", "method": {"name": "r²SCAN, from cells of slightly less and more volume with the shape and atoms relaxed, at 0 K", "program": "dft", "known_error": "In our tests of r²SCAN on nine mostly stiff crystals without moments, the gap's dE/d ln V was on average 1.0 eV from the measured one and its dE/dP 7 meV per GPa, though a soft crystal's error per GPa can be many times that."}, "notes": ["The slopes leave out spin–orbit coupling, which can change them.", "The remaining notes are on the crystal's structure and ground state.", "r²SCAN puts Cu's and Ag's filled d levels too high, so such a compound's gap is typically 0.6 to 1.1 eV too narrow, and can close."], "structure": {"cell": {"a": 7.29, "b": 7.561, "c": 10.482}, "sites": [["Ag", "4e", 0, 0.25, 0.6427], ["Al", "4c", 0.25, 0.25, 0.25], ["Sn", "4a", 0, 0, 0], ["S", "8h", 0, 0.0339, 0.243], ["S", "8i", 0.24, 0.25, 0.015]], "relaxed_in": "r²SCAN", "starting_structure": "a calculated one from the Alexandria database"}, "values": {"gap_slope_with_pressure_meV_per_GPa": 24.3, "gap_slope_with_log_volume_eV": -1.9, "least_direct_gap_slope_with_log_volume_eV": -1.86, "hydrostatic_bulk_modulus_GPa": 78.4}, "ground_state": {"method": "r²SCAN", "program": "dft", "energy_above_hull_meV_per_atom": 17, "band_gap_eV": 0.88, "band_gap_with_spin_orbit_eV": 0.88, "magnetic_order": "none"}, "notes_on_the_results": {"notes": ["With 2% less and more volume (steps of 0.02 in ln V), and the shape and atoms relaxed, the pressure changes by +1.64 and −1.50 GPa, which is a bulk modulus of 78.4 GPa. Each 1% of volume changes a by 0.39%, b by 0.28% and c by 0.34%.", "The r²SCAN gap changes by +37 meV when squeezed and by −40 meV when stretched, so dE/d ln V is −1.90 eV and dE/dP is 24.3 meV per GPa.", "The least direct gap changes by +36 meV when squeezed and by −39 meV when stretched, so its dE/d ln V is −1.86 eV and its dE/dP is 23.7 meV per GPa."]}, "run_times": {"this_property": ["r²SCAN relaxation in a fixed cell, 6 runs (14 atoms, 5×5×5 k-mesh): from 9 s (1 step) to 16 s (3 steps) on 16 vCPUs (AMD EPYC), summing to 80 s.", "r²SCAN single point with band energies, 3 runs (14 atoms, 72 k-points, bands at 20 k-points): 15 to 16 s each on 4 vCPUs (AMD EPYC), summing to 47 s.", "Together these used 24 vCPU-minutes."]}}